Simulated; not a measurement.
{"material": "amorphous SiO₂/largely crystalline HfO₂ with an oxide layer of 75% V and 25% Ti", "family": "dipole layers between amorphous silica and largely crystalline hafnia", "design": {"dopant": "V", "codopant": "Ti", "share": 25}, "added_cations_1e14_per_cm2": {"Ti": 1.81, "V": 5.44}, "method": "Learned potentials made this structure. NEP89 quenched the two films, and PET-MAD relaxed them, and then, with every mass set to 25 u, melted the middle of the stack at 5000 K, held it at 3200 K for 4.5 ps, cooled it to 1400 K in 9 ps and then to 100 K, and relaxed it. r²SCAN at 500 eV (PAW, Γ point, dipole correction) then relaxed it for up to 12 steps, towards 0.12 eV/Å. Atoms tagged 0 stayed where the potentials put them, and those tagged 2 moved as one body. The undoped stacks' and crystalline oxides' values were calculated beforehand in the DFT code, with the same PAW files. A threshold shift is the vacuum step of a blank, which is the same stack with a layer of HfO₂, less this stack's.", "check_against_measurements": "This method missed its check: for six elements, differences between mean shifts were 0.32 V off, where 0.25 was allowed and predicting no change gives 0.44. That supports a large change's direction, and not its size. The other quantities are unchecked. Measured with Ti alone, in other stacks: about +0.25 V for 1 nm of its oxide (Maeng et al., Applied Physics Letters 96, 082905, 2010). No measured shift was compared for V.", "limits": "There is no silicon channel, gate metal or fixed charge, and the layer was put at the interface by hand. The potentials have no explicit long-range electrostatics. PET-MAD's energies favour large dipoles more than r²SCAN's do, so it probably exaggerates differences between layers. The slab's free faces can set its gap. The melt's height is fixed by an assumed volume for each oxide, which the added thickness mostly repeats.", "note": "This is one small glass. Its step scatters from glass to glass by 0.6 to 1.2 V, depending on the layer, so only the mean of many is a prediction. A state's shares are as the DFT code divides it among the atoms, and another division would give other shares.", "zero_of_the_shifts": "The blank only adds HfO₂ to HfO₂, which should shift nothing, yet its vacuum step lies 0.26 ± 0.05 V from that of the stack with no layer, for an unknown cause. So the zero of these shifts is unsure by about that much, and those from the blank were mostly more negative than the measured ones. This layer's mean shift is negative from the blank and positive from the stack with no layer, so the calculation doesn't show which way it moves a threshold.", "threshold_shift_of_all_cells_V": {"mean": -0.222, "standard_error": 0.061, "cells": 125, "mean_from_the_stack_with_no_layer": 0.061}, "r2SCAN": {"vacuum_step_hafnia_less_silica_eV": -2.536, "slab_gap_eV": 1.804, "highest_filled_state_shares": {"Si": 0.03, "O": 0.95, "Hf": 0.0, "V": 0.0, "Ti": 0.02}, "lowest_empty_state_shares": {"Si": 0.0, "O": 0.23, "Hf": 0.03, "V": 0.74, "Ti": 0.0}, "threshold_shift_V": 0.515, "largest_force_left_eV_per_angstrom": 0.112, "dopants": {"Ti": {"effective_coordination_number": 3.93, "oxygen_bond_angstrom": 1.826, "share_of_its_oxygens_on_Si": 0.38, "share_of_its_oxygens_on_Hf": 0.25}, "V": {"effective_coordination_number": 4.07, "oxygen_bond_angstrom": 1.731, "share_of_its_oxygens_on_Si": 0.04, "share_of_its_oxygens_on_Hf": 0.62}}, "Si_O_Si_bridges": 46, "oxygens_on_one_Si": 4, "O_O_bonds": 0}, "structure_from_the_learned_potentials": {"cell_angstrom": [10.5, 10.5, 30.0], "elements": "Si O O Si O O Si O O O O O O O O O O O Si Si O Si O O O O Si Si O O Si O O Si Si O Si O Si Si O O O O Si Si O O O O O O O Si Si O O O Si Si Si O O Si O O O Si O O O Si O Hf Hf O Hf O O O Hf O O Hf O O O O O O Hf Hf Hf O O O O Hf O Hf Hf O O Hf Hf O O Hf O Hf Hf O Hf O Hf O Hf O O O O O Hf O O Hf O O O Hf O O O O O O O O O O O Hf O Hf O V V V O O O O O O Ti O O O O O O V O O O O O V Ti V O", "tags": "110110010111001001101111011001000100010100000111100100100011011010001010111222122112212221121211222211121221122221121111221122121121211221221112111111111111111111111111111", "positions_angstrom": [[4.303, 9.768, 11.554], [3.544, 6.794, 9.835], [6.627, 9.704, 5.542], [9.062, 2.55, 12.202], [8.765, 5.299, 14.51], [6.718, 4.893, 7.736], [4.509, 2.993, 8.449], [5.894, 2.91, 9.298], [7.6, 8.615, 7.833], [5.774, 5.049, 18.73], [5.261, 5.888, 11.572], [7.213, 10.122, 10.06], [5.556, 5.339, 5.398], [1.045, 4.351, 6.059], [4.232, 9.731, 9.943], [8.348, 3.036, 8.399], [1.243, 9.675, 5.672], [7.364, 4.938, 10.182], [1.074, 5.997, 11.335], [0.204, 8.68, 6.449], [4.243, 8.227, 12.019], [7.171, 0.07, 11.625], [3.011, 0.064, 12.025], [0.849, 7.241, 10.294], [4.457, 6.346, 7.518], [7.873, 1.493, 11.876], [3.895, 6.766, 11.418], [7.862, 9.688, 6.618], [9.864, 2.401, 6.362], [1.164, 4.591, 10.523], [4.021, 10.445, 8.558], [7.293, 3.114, 5.95], [2.915, 6.08, 5.425], [0.833, 3.072, 10.054], [3.371, 5.82, 8.581], [4.822, 3.277, 6.869], [7.117, 3.914, 8.979], [7.893, 9.449, 12.557], [1.555, 5.878, 6.315], [6.776, 6.191, 11.038], [3.652, 4.265, 8.998], [3.831, 10.454, 5.438], [1.917, 5.953, 7.896], [3.85, 1.557, 8.648], [6.113, 4.17, 6.397], [1.604, 0.501, 11.37], [6.732, 7.503, 10.079], [10.372, 5.892, 12.419], [5.604, 0.073, 12.061], [1.891, 1.73, 6.291], [5.171, 9.845, 7.576], [1.847, 1.904, 10.566], [8.015, 0.734, 7.107], [0.844, 2.901, 6.795], [8.884, 5.439, 12.905], [9.223, 9.119, 5.94], [2.683, 10.059, 7.723], [0.941, 3.118, 8.409], [0.241, 8.617, 9.668], [7.662, 8.676, 9.461], [2.395, 0.167, 6.236], [2.517, 6.209, 12.09], [7.788, 6.465, 12.273], [8.362, 2.306, 6.928], [0.966, 9.879, 10.382], [4.749, 7.971, 5.519], [0.517, 7.113, 6.057], [4.431, 6.442, 5.904], [9.17, 8.476, 9.989], [0.293, 8.938, 8.056], [9.963, 2.625, 10.828], [5.069, 9.499, 5.977], [2.937, 0.892, 17.322], [6.372, 2.085, 20.479], [9.026, 0.435, 19.28], [3.69, 9.129, 22.782], [4.808, 7.381, 23.071], [6.173, 0.378, 24.544], [8.919, 4.275, 17.272], [3.689, 5.634, 22.783], [4.806, 0.38, 23.068], [7.529, 7.395, 20.819], [3.235, 5.865, 19.375], [7.471, 9.123, 24.172], [3.69, 2.132, 22.781], [7.059, 7.194, 17.97], [8.941, 5.627, 22.783], [6.217, 2.124, 22.585], [8.616, 0.374, 24.594], [8.82, 0.253, 17.143], [9.027, 7.46, 19.264], [2.223, 9.128, 24.176], [1.468, 5.662, 20.507], [3.366, 3.882, 24.595], [9.033, 8.618, 15.062], [5.112, 3.947, 20.939], [8.615, 3.872, 24.593], [4.805, 3.882, 23.069], [8.62, 7.376, 24.6], [7.468, 2.123, 24.17], [4.039, 0.237, 18.87], [10.396, 2.075, 19.027], [2.39, 0.54, 20.185], [2.22, 2.13, 24.171], [10.258, 9.199, 16.541], [0.924, 3.88, 24.545], [8.942, 9.123, 22.782], [1.251, 9.194, 20.399], [2.764, 8.917, 18.923], [10.06, 7.375, 23.074], [10.056, 3.875, 23.07], [0.971, 9.119, 22.592], [7.471, 5.624, 24.172], [3.172, 3.631, 17.25], [6.516, 9.157, 20.518], [3.372, 7.382, 24.602], [1.165, 2.119, 20.536], [0.005, 9.318, 18.763], [4.832, 2.13, 19.093], [5.074, 0.325, 20.89], [6.219, 9.122, 22.588], [6.178, 7.376, 24.545], [3.995, 3.965, 19.034], [2.386, 3.698, 20.254], [6.174, 3.878, 24.543], [2.22, 5.63, 24.175], [10.382, 7.458, 20.837], [0.967, 2.124, 22.587], [10.426, 3.947, 20.888], [9.069, 3.686, 19.208], [6.218, 5.625, 22.587], [7.265, 2.574, 15.939], [0.968, 5.624, 22.589], [10.378, 0.317, 20.946], [1.361, 7.899, 16.601], [3.366, 0.381, 24.594], [8.94, 2.123, 22.779], [7.106, 0.098, 15.029], [0.929, 7.375, 24.55], [0.925, 0.38, 24.544], [7.611, 0.445, 20.791], [6.707, 5.503, 20.573], [4.993, 7.325, 20.811], [10.056, 0.374, 23.07], [0.769, 5.361, 15.888], [5.885, 6.26, 17.392], [3.834, 7.602, 19.424], [7.587, 9.05, 14.265], [0.698, 0.677, 12.67], [6.389, 5.312, 16.037], [7.788, 2.087, 18.871], [0.76, 2.368, 16.374], [8.403, 4.009, 12.335], [5.941, 0.504, 17.413], [0.716, 1.436, 14.329], [8.444, 5.578, 19.479], [2.528, 2.02, 14.683], [7.649, 3.697, 20.775], [0.576, 5.793, 18.76], [2.406, 7.516, 20.805], [0.565, 10.46, 15.304], [0.587, 6.425, 17.038], [8.003, 9.189, 19.126], [9.505, 7.261, 17.227], [4.374, 7.053, 17.647], [5.141, 9.014, 19.037], [6.429, 8.002, 14.546], [7.254, 0.938, 16.518], [7.964, 4.313, 15.815], [2.392, 2.279, 16.389], [9.721, 2.374, 13.694]]}, "structure_after_r2SCAN": {"cell_angstrom": [10.5, 10.5, 30.0], "elements": "Si O O Si O O Si O O O O O O O O O O O Si Si O Si O O O O Si Si O O Si O O Si Si O Si O Si Si O O O O Si Si O O O O O O O Si Si O O O Si Si Si O O Si O O O Si O O O Si O Hf Hf O Hf O O O Hf O O Hf O O O O O O Hf Hf Hf O O O O Hf O Hf Hf O O Hf Hf O O Hf O Hf Hf O Hf O Hf O Hf O O O O O Hf O O Hf O O O Hf O O O O O O O O O O O Hf O Hf O V V V O O O O O O Ti O O O O O O V O O O O O V Ti V O", "tags": "110110010111001001101111011001000100010100000111100100100011011010001010111222122112212221121211222211121221122221121111221122121121211221221112111111111111111111111111111", "positions_angstrom": [[4.254, 9.768, 11.547], [3.521, 6.797, 9.839], [6.627, 9.704, 5.542], [9.011, 2.581, 12.153], [8.613, 5.379, 14.467], [6.718, 4.893, 7.736], [4.509, 2.993, 8.449], [5.891, 2.918, 9.307], [7.6, 8.615, 7.833], [5.538, 5.367, 18.643], [5.245, 5.892, 11.56], [7.181, 10.136, 10.034], [5.556, 5.339, 5.398], [1.045, 4.351, 6.059], [4.179, 9.719, 9.942], [8.348, 3.036, 8.399], [1.243, 9.675, 5.672], [7.361, 4.959, 10.164], [1.052, 5.965, 11.332], [0.204, 8.68, 6.449], [4.226, 8.228, 12.022], [7.107, 0.089, 11.59], [2.958, 0.04, 12.052], [0.788, 7.181, 10.275], [4.457, 6.346, 7.518], [7.854, 1.482, 11.869], [3.873, 6.766, 11.419], [7.862, 9.688, 6.618], [9.864, 2.401, 6.362], [1.189, 4.55, 10.548], [4.021, 10.445, 8.558], [7.293, 3.114, 5.95], [2.915, 6.08, 5.425], [0.824, 3.055, 10.042], [3.371, 5.82, 8.581], [4.822, 3.277, 6.869], [7.117, 3.914, 8.979], [7.748, 9.43, 12.534], [1.555, 5.878, 6.315], [6.747, 6.209, 11.0], [3.652, 4.265, 8.998], [3.831, 10.454, 5.438], [1.917, 5.953, 7.896], [3.85, 1.557, 8.648], [6.113, 4.17, 6.397], [1.562, 0.46, 11.362], [6.684, 7.524, 10.055], [10.344, 5.831, 12.417], [5.54, 0.12, 12.019], [1.891, 1.73, 6.291], [5.171, 9.845, 7.576], [1.802, 1.855, 10.55], [8.015, 0.734, 7.107], [0.844, 2.901, 6.795], [8.826, 5.45, 12.861], [9.223, 9.119, 5.94], [2.683, 10.059, 7.723], [0.941, 3.118, 8.409], [0.213, 8.578, 9.656], [7.639, 8.683, 9.45], [2.395, 0.167, 6.236], [2.492, 6.211, 12.091], [7.777, 6.502, 12.215], [8.362, 2.306, 6.928], [0.955, 9.811, 10.4], [4.749, 7.971, 5.519], [0.517, 7.113, 6.057], [4.431, 6.442, 5.904], [9.142, 8.48, 9.991], [0.293, 8.938, 8.056], [9.928, 2.651, 10.801], [5.069, 9.499, 5.977], [2.758, 1.213, 17.26], [6.155, 2.401, 20.403], [8.784, 0.742, 19.205], [3.468, 9.445, 22.704], [4.586, 7.697, 22.993], [5.951, 0.694, 24.465], [8.658, 4.523, 17.206], [3.467, 5.95, 22.704], [4.584, 0.696, 22.99], [7.293, 7.7, 20.747], [3.02, 6.156, 19.336], [7.249, 9.439, 24.093], [3.468, 2.448, 22.702], [6.82, 7.479, 17.862], [8.719, 5.943, 22.704], [5.995, 2.44, 22.506], [8.394, 0.69, 24.515], [8.578, 0.496, 17.061], [8.781, 7.755, 19.205], [2.001, 9.444, 24.097], [1.254, 5.946, 20.434], [3.144, 4.198, 24.516], [8.906, 8.827, 15.018], [4.884, 4.263, 20.863], [8.393, 4.188, 24.514], [4.583, 4.198, 22.99], [8.398, 7.692, 24.521], [7.246, 2.439, 24.091], [3.828, 0.545, 18.795], [10.164, 2.377, 18.951], [2.159, 0.849, 20.107], [1.998, 2.446, 24.092], [10.079, 9.43, 16.514], [0.702, 4.196, 24.466], [8.72, 9.439, 22.704], [1.03, 9.509, 20.314], [2.525, 9.226, 18.833], [9.838, 7.691, 22.996], [9.834, 4.191, 22.991], [0.749, 9.434, 22.513], [7.249, 5.94, 24.093], [3.01, 3.963, 17.134], [6.283, 9.461, 20.443], [3.15, 7.698, 24.523], [0.93, 2.422, 20.455], [-0.225, 9.619, 18.695], [4.608, 2.44, 19.029], [4.853, 0.632, 20.806], [5.997, 9.438, 22.509], [5.956, 7.692, 24.467], [3.777, 4.267, 18.942], [2.163, 3.98, 20.155], [5.952, 4.194, 24.465], [1.998, 5.946, 24.096], [10.163, 7.755, 20.752], [0.745, 2.44, 22.508], [10.207, 4.251, 20.824], [8.835, 3.993, 19.146], [5.996, 5.941, 22.508], [7.07, 2.72, 15.815], [0.746, 5.94, 22.511], [10.146, 0.627, 20.869], [1.146, 8.097, 16.575], [3.144, 0.697, 24.515], [8.718, 2.439, 22.701], [6.811, 0.161, 14.96], [0.707, 7.691, 24.472], [0.703, 0.696, 24.466], [7.383, 0.748, 20.725], [6.461, 5.809, 20.486], [4.757, 7.636, 20.751], [9.834, 0.69, 22.991], [0.537, 5.584, 15.814], [5.643, 6.558, 17.273], [3.597, 7.907, 19.344], [7.418, 9.124, 14.244], [0.63, 0.664, 12.644], [6.134, 5.495, 15.986], [7.564, 2.397, 18.826], [0.631, 2.655, 16.288], [8.318, 4.02, 12.312], [5.738, 0.755, 17.386], [0.68, 1.535, 14.241], [8.198, 5.88, 19.398], [2.43, 2.241, 14.602], [7.419, 4.017, 20.719], [0.363, 5.988, 18.689], [2.188, 7.831, 20.716], [0.506, 10.663, 15.359], [0.35, 6.63, 16.981], [7.764, 9.489, 19.059], [9.287, 7.503, 17.198], [4.124, 7.334, 17.576], [4.893, 9.291, 18.971], [6.346, 7.988, 14.559], [7.02, 1.094, 16.392], [7.698, 4.501, 15.754], [2.252, 2.587, 16.295], [9.704, 2.455, 13.631]]}, "run_times": ["melt and quench of 2 cells with the learned potential PET-MAD, 64 runs (171 atoms): 2,806 to 5,474 s each on 4 vCPUs (AMD EPYC, Intel Xeon).", "r²SCAN relaxation, 127 runs (171 atoms): 115 to 875 s each on 16 vCPUs (AMD EPYC, Intel Xeon).", "HSE06 single point, 4 runs (171 atoms): 516 to 1,240 s each on 16 vCPUs (AMD EPYC, Intel Xeon)."]}